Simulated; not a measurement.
{"formula": "CuInO2", "space_group": "R-3m", "property": "the electronic and static permittivities, Born charges and optical vibrations at Γ", "method": {"name": "the dielectric response, starting from the crystal as relaxed in revPBE+D3", "program": "our DFT code", "run_in": "revPBE+D3", "as_run": ["Our DFT code calculated the response to a field and the vibrations at Γ by perturbation theory in revPBE+D3, for the relaxed crystal."], "by_quantity": ["birefringence: revPBE+D3, of the electrons alone, at long wavelengths; in size", "refractive index: revPBE+D3, of the electrons alone, at long wavelengths"], "in_general": "Perturbation theory gives the electronic permittivity and, except in most magnets, the Born charges. Where it can't take the ground state's functional, another stands in. Harmonic vibrations give the ions' part. Against measurements, r²SCAN's electronic permittivity was typically 5% off (HSE06's 2%), at worst 31% high or 66% low, and the top frequency 3%. Across 120 crystals, r²SCAN's static permittivity was typically 4% off below 20, and 21% above. Our DFT code gives the electrons' response and force constants. A repeat uses VASP. Our own scripts take slopes where runs give only forces or Berry phases, impose symmetry and sum rules, find the modes, and apply Gonze and Lee's formulas.", "caveats": ["In our tests r²SCAN's ε∞ was 7% above measurement in GaAs, but 29% in Cu₂O, whose band edge has d states."]}, "notes": ["Our DFT code calculated the response to a field and the vibrations at Γ by perturbation theory in revPBE+D3, for the relaxed crystal."], "caution": "Some of these results are doubtful; see the notes after them.", "values": {"electronic_permittivity": 5.46, "static_permittivity": 8.8, "refractive_index": 2.337, "birefringence": 0.179, "lowest_optical_vibration_at_Γ_in_cm⁻¹": 119, "highest_vibration_at_Γ_without_the_longitudinal_shift_in_cm⁻¹": 644, "highest_vibration_at_Γ_with_the_longitudinal_shift_in_cm⁻¹": 686}, "structure": {"cell": {"a": 3.312, "c": 17.537}, "sites": [["Cu", "3a", 0, 0, 0], ["In", "3b", 0, 0, 0.5], ["O", "6c", 0, 0, 0.1052]], "relaxed_in": "revPBE+D3", "starting_structure": "a measured one from the Crystallography Open Database"}, "notes_on_the_results": {"notes": ["Electronic permittivity ε∞, with the ions held: 5.74 in the plane of a and b and 4.91 along c, with a mean of 5.46. Well below the gap and above the vibrations, the mean gives a refractive index of 2.337, and the birefringence is 0.179, with the lower index for a field along c. In revPBE+D3, whose gaps are usually too narrow, the least direct gap is only 0.70 eV, so the index and the figures that follow from it may be too large. In our tests r²SCAN's ε∞ was 7% above measurement in GaAs, but 29% in Cu₂O, whose band edge has d states.", "Born charges in e, as means over directions: Cu +0.67 (principal values +0.23, +0.23 and +1.56), In +3.24 (principal values +2.71, +3.51 and +3.51), O −1.96.", "Static permittivity, with the ions free and the cell held: 9.64 in the plane of a and b and 7.17 along c, with a mean of 8.82. Of the 3.35 that the ions add to the mean, 2.39 comes from the vibration at 365 cm⁻¹ (kinetic energy 83% O and 15% In) and 0.51 from that at 598 cm⁻¹ (77% O and 22% Cu). The lowest vibration that adds 0.1 or more is at 119 cm⁻¹ (68% Cu and 30% In), and adds 0.21. The polar vibrations' mean frequency, weighted by what each adds and taken over inverse squares, is 298 cm⁻¹.", "Optical vibrations at Γ, without the longitudinal shift, in cm⁻¹: 119* (×2), 267*, 332 (×2), 365* (×2), 598*, 644. Those marked * are infrared-active. The lowest one's kinetic energy is 68% Cu and 30% In, and the highest one's 100% O. With the field that a long polar wave brings, the highest frequency in any direction is 686 cm⁻¹, and that vibration's kinetic energy is 81% O and 16% Cu."], "on_the_method": {"caveats": ["In revPBE+D3, whose gaps are usually too narrow, the least direct gap is only 0.70 eV, so the index and the figures that follow from it may be too large."]}}, "run_times": {"this_calculation": ["Our DFT code, revPBE+D3 DFPT Γ-point phonons, permittivity and Born charges with their ground state (4 atoms, 864 k-points, 864-point k-mesh for the field's response in a reduced basis): 34 s on 16 vCPUs (Intel Xeon)."]}}